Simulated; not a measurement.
{"formula": "FeRh2Ir9", "space_group": "P4/mmm", "property": "magnetocrystalline anisotropy and orbital moments", "method": {"name": "r²SCAN with spin–orbit coupling, in the projected form, by second variation, summed by tetrahedra", "program": "dft", "known_error": "On 20 ferromagnetic metals in our tests, given their measured structures and orders, it had the measured easy direction for 16 and the anisotropy constant within a factor of two for 10, but another order can reverse its sign. r²SCAN has no unique form for spins that can tilt. On 60 random magnets with small cells, in the DFT code but with smearing, older PAW data and coarser k-meshes, the spin–orbit part in its multicollinear form, which we trust less, differed from the projected form's by a median of 21%, and had the other sign for 6. In the projected form, second variation came within 10% of self-consistent runs for 56 of the 58 of those that had both."}, "notes": ["In the calculated order, spins are opposed in half of the Fe–Fe pairs at 3.82 Å and in all at 5.41 Å. The real crystal's pattern can be another.", "The anisotropy is for 0 K, and includes the dipolar energy. We haven't tested the orbital moments against measurements.", "An element's sites are numbered as they come in the structure.", "The remaining notes are on the crystal's structure and ground state.", "r²SCAN puts the magnetic metals Cr, Fe and Co too low in energy beside many of their compounds, so one that has been made can seem unstable, most of all where that element is among its competing phases.", "r²SCAN can give a metal moments that are too large, or that the real one lacks, and can choose the wrong order."], "caution": "Some of these results are doubtful; see the notes after them.", "structure": {"cell": {"a": 3.824, "c": 11.469}, "sites": [["Fe", "1a", 0, 0, 0], ["Rh", "2g", 0, 0, 0.3337], ["Ir", "1c", 0.5, 0.5, 0], ["Ir", "2e", 0, 0.5, 0.5], ["Ir", "2h", 0.5, 0.5, 0.3326], ["Ir", "4i", 0, 0.5, 0.165]], "relaxed_in": "r²SCAN", "starting_structure": "a calculated one from the Alexandria database"}, "values": {"anisotropy_constant_MJ_per_m3": 0.56, "anisotropy_energy_meV_per_magnetic_atom": 0.59, "easy_axis": "c", "hard_axis": "b", "direction_is_clear_of_the_k_point_error": true, "orbital_moments_μB": {"spins along c": {"Fe": 0.098, "Rh": 0.003, "Ir2": 0.017, "Ir4": 0.021}, "spins along a": {"Fe": 0.091, "Rh": -0.013, "Ir2": 0.028, "Ir4": 0.02}}}, "ground_state": {"method": "r²SCAN", "program": "dft", "energy_above_hull_meV_per_atom": 22, "magnetic_order": "antiferromagnetic"}, "notes_on_the_results": {"notes": ["Spin–orbit coupling is added to the collinear state by second variation. In r²SCAN the spin moments within atomic spheres are Fe ±3.20; Ir2 ±0.08 and 0.00 μB.", "The easiest direction is c. Spins along a cost 0.59 meV per magnetic atom more, and along b, the hardest, 6.38. The barrier between the first two is K = 0.56 MJ/m³, to within about 0.25 from the k-points and how they are summed. The order has less symmetry than the crystal, and this is for the domain whose spins are reversed by the shortest step along b and kept by that along a.", "In meV per magnetic atom, the energy along a less that along c is made of +0.082 from spin–orbit coupling in second variation with smearing, +0.520 from removing the smearing and −0.017 from the dipolar fields between the atoms (without a sample's shape). Half the change in each element's spin–orbit energy is Fe +0.065, Rh −0.383, Ir +0.673. That splits what two elements cause together equally between them, and would add up to the first part if second order were exact. Here the shares add up to +0.355, which is far from it, so they are at best a rough guide to which element causes the anisotropy.", "Orbital moments are means over a site's atoms, projected on orthogonalised (Löwdin) atomic orbitals, in second variation, and positive where parallel to the atom's spin.", "The elements' parts add up to far more than the first part, as second order isn't enough, so second variation may be far off a self-consistent result.", "The dipolar part is summed over the spin density of the run without spin–orbit coupling. It leaves out each atom's field on itself, taking an atom to be all the points that lie nearest to it.", "In its projected form, r²SCAN sees the spin density only along the direction that is being tested, so a tilt of the spins away from that direction has no exchange field.", "The finest k-mesh has 4,374 points. The directions' energies are summed on it by tetrahedra, which have no smearing but converge more slowly with the k-mesh. The density, the spin and orbital moments and the elements' shares have a Gaussian smearing of 0.1 eV. The PAW data and the cutoff, of 627 eV, are the defaults of the DFT code."]}, "run_times": {"this_property": ["r²SCAN single point (24 atoms, 162 k-points, spin-polarised): 34 s on 16 vCPUs (Intel Xeon).", "NumPy and SciPy, dipolar sum over the spin density: 9 s on 16 vCPUs (Intel Xeon).", "r²SCAN single point with force-theorem magnetic anisotropy, continued from the converged state, 2 runs (24 atoms, 162 k-points, spin-polarised): 7.7 min (1,296-point k-mesh for the non-self-consistent bands) and 18 min (4,374-point k-mesh for the non-self-consistent bands) on 16 vCPUs (Intel Xeon).", "Together these used 7.1 vCPU-hours."]}}